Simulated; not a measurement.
{"formula": "Ca2Au4Ga3Sb", "space_group": "P-4m2", "property": "plasma frequency and Fermi velocity", "method": {"name": "r²SCAN", "program": "The DFT code and BoltzTraP2 26.3.1", "known_error": "In our tests on 28 metals, its plasma frequencies missed the measured ones by 13% in the median and were mostly too high, most of all in the magnets Fe and FeSn, at 1.7 and 2.6 times the measured."}, "notes": ["BoltzTraP2 interpolated the bands from 616 irreducible k-points. The sums over the Fermi surface are at 300 K, without spin–orbit coupling. The plasma frequency is Drude's, unscreened. All electrons are taken to have one mean free path λ, which isn't calculated. Correlations that make electrons heavier are left out."], "structure": {"cell": {"a": 4.43, "c": 10.937}, "sites": [["Ca", "2g", 0, 0.5, 0.2355], ["Au", "1a", 0, 0, 0], ["Au", "1b", 0.5, 0.5, 0], ["Au", "2g", 0, 0.5, 0.6521], ["Ga", "1c", 0.5, 0.5, 0.5], ["Ga", "2g", 0, 0.5, 0.8785], ["Sb", "1d", 0, 0, 0.5]], "relaxed_in": "r²SCAN", "starting_structure": "a calculated one from the Alexandria database"}, "values": {"plasma_frequency_eV": 5.24, "rms_fermi_velocity_1e5_m_per_s": 7.06, "resistivity_times_mean_free_path_1e-16_ohm_m2": 13.3, "lowest_plasma_frequency_eV": 3.93, "highest_plasma_frequency_eV": 5.79, "resistivity_times_mean_free_path_along_best_axis_1e-16_ohm_m2": 11.0, "resistivity_times_mean_free_path_along_worst_axis_1e-16_ohm_m2": 23.4}, "ground_state": {"method": "r²SCAN", "program": "dft", "energy_above_hull_meV_per_atom": 70, "magnetic_order": "none"}, "notes_on_the_results": {"notes": ["The plasma frequency is 5.79 eV in the ab plane and 3.93 along c, with a root mean square of 5.24. On their own k-mesh, these sums have 0.45 states per eV and atom at the Fermi level.", "The resistivity times λ is 11.0 × 10⁻¹⁶ Ω m² in the ab plane and 23.4 along c, with a harmonic mean of 13.3."]}, "run_times": {"this_property": ["r²SCAN single point with band energies (10 atoms, 200 k-points, bands at 50 k-points): 32 s on 4 vCPUs (AMD EPYC).", "r²SCAN single point with band energies, 6 runs (10 atoms, 200 k-points): from 17 s (bands at 105 k-points) to 53 s (bands at 616 k-points) on 16 vCPUs, summing to 3.7 min.", "BoltzTraP2, band interpolation and Boltzmann transport, 4 runs (10 atoms, 6 bands): from 7 s (252 irreducible k-points) to 9 s (616 irreducible k-points) on 4 vCPUs (Intel Xeon), summing to 34 s.", "Together these used 63 vCPU-minutes."]}}